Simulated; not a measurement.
{"formula": "BaTe3", "space_group": "P-42_1m", "property": "quasiparticle band gap", "method": {"name": "G₀W₀ from r²SCAN, without phonons or spin–orbit coupling, but for the values that name the coupling", "program": "dft", "known_error": "In our tests on 16 semiconductors with heavy atoms, none an oxide, G₀W₀ from r²SCAN missed the measured band gap by 0.2 eV on average without spin–orbit coupling, and by 0.13 with it."}, "notes": ["For the gap with spin–orbit coupling, each band edge is moved as the coupling moves it in r²SCAN.", "The DFT code gives the quasiparticle levels, and our own scripts extrapolate them in plane waves and k-points and interpolate them onto a denser mesh of k-points.", "Coordinates of k are in the reciprocal axes of the conventional cell."], "caution": "Some of these results are doubtful; see the notes after them.", "values": {"band_gap_eV": 1.66, "gap_type": "indirect", "valence_top_at": "near k = (0.39, 0, 0.23)", "conduction_bottom_at": "near k = (0, 0, 0.06)", "least_direct_gap_eV": 1.74, "least_direct_gap_at": "near k = (0, 0, 0.06)", "numerical_error_eV": 0.05, "quasiparticle_weight_at_valence_top": 0.76, "quasiparticle_weight_at_conduction_bottom": 0.77, "gap_between_the_same_states_in_r²SCAN_eV": 1.12, "gap_between_the_same_states_with_bare_exchange_eV": 6.0, "band_gap_with_spin_orbit_eV": 1.56, "gap_type_with_spin_orbit": "direct", "valence_top_with_spin_orbit_at": "near k = (0.04, 0, 0.08)", "least_direct_gap_with_spin_orbit_eV": 1.56}, "structure": {"cell": {"a": 7.967, "c": 4.415}, "sites": [["Ba", "2a", 0, 0, 0], ["Te", "2c", 0, 0.5, 0.1175], ["Te", "4e", 0.2001, 0.7001, 0.4961]], "relaxed_in": "r²SCAN+rVV10", "starting_structure": "a calculated one from the Materials Project"}, "ground_state": {"method": "r²SCAN+rVV10", "program": "dft", "energy_above_hull_meV_per_atom": 0, "band_gap_eV": 1.1, "band_gap_with_spin_orbit_eV": 1.0, "magnetic_order": "none"}, "notes_on_the_results": {"notes": ["G₀W₀ starts from r²SCAN without rVV10, whose gap on this structure is 1.11 eV.", "In r²SCAN+rVV10 the valence-band top is at a point near k = (0.06, 0.06, 0.5), where G₀W₀'s band is too near its own top to tell which is higher.", "On 64 k-points, with the screening and the empty bands cut off at 100 eV, G₀W₀'s gap is an unconverged 1.63 eV. Extrapolating the mesh, from 16 and 64 points, changes that by 0.00 eV. Extrapolating the basis, by runs with harder PAW files and cutoffs of up to 260 eV on a coarser mesh, and by a remainder that is fitted to higher cutoffs in small cells, changes it by +0.03 eV. An edge lies between the mesh's points, where the correction is interpolated. The numerical error is about ±0.05 eV, mostly from the basis."]}, "run_times": {"this_property": ["G₀W₀@r²SCAN quasiparticle energies with their ground state, 4 runs (8 atoms): from 13 s (2 k-points, 694 bands, 100 eV screening cutoff) to 61 s (16 k-points, 694 bands, 100 eV screening cutoff) on 4 vCPUs (AMD EPYC), summing to 2.2 min.", "G₀W₀@r²SCAN quasiparticle energies with their ground state, 2 runs (8 atoms): 27 s (2 k-points, 2,726 bands, 260 eV screening cutoff) and 80 s (64 k-points, 694 bands, 100 eV screening cutoff) on 16 vCPUs (AMD EPYC).", "r²SCAN+rVV10 single point with band energies, 2 runs (8 atoms, 45 k-points): 5 s (bands at 2 k-points) and 10 s (bands at 10 k-points) on 4 vCPUs (Intel Xeon 6975P-C).", "r²SCAN single point, 2 runs (8 atoms): 7 s (45 k-points) and 15 s (160 k-points) on 4 vCPUs (AMD EPYC).", "r²SCAN single point with band energies, 4 runs (8 atoms, 45 k-points): from 9 s (bands at 13 k-points) to 17 s (bands at 41 k-points) on 4 vCPUs (AMD EPYC), summing to 56 s.", "r²SCAN+SOC single point with band energies (8 atoms, 45 k-points, with a search for the band edges over many further k-points): 12 s on 16 vCPUs (AMD EPYC).", "r²SCAN single point with band energies (8 atoms, 45 k-points, bands at 2 k-points): 11 s on 4 vCPUs (Intel Xeon Platinum 8488C).", "Together these used 48 vCPU-minutes."]}}